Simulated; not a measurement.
{"step": "MoCl4* + SiH3* → MoCl3* + SiH3Cl*", "face": "tetragonal MoSi₂(112)", "about": "Part of a network of reactions for the thermal atomic layer deposition of MoSi2 on itself. The slab was cut from the crystal at rev-vdW-DF2's lattice (a = 3.215, c = 7.867 Å), and is 8.3 Å thick, with its lowest 57% of atoms held and Si outermost. In rev-vdW-DF2 it had the lowest surface energy of 19 endings of 9 low-index faces that aren't polar, each in its smallest cell, at chemical potentials midway between those of the film's equilibria with its two neighbouring solids. In rev-vdW-DF2's tests of this slab with Cl, CO and an adatom, a finer k-mesh than the energies' moved an energy of adsorption by up to 0.02 eV (1.8%), a wider cell (where the site was the same) by 0.03 eV (2.3%), and more held layers by 0.09 eV (7.4%), where the percentages are of those energies' mean size. Its outer atoms shift off their symmetric places, in patterns that lie within 0.02 eV a cell of one another. The film is taken to be this form of the crystal, though it may grow in another, or be amorphous.", "method": "Plane-wave PAW DFT in our DFT code. rev-vdW-DF2 made the structures and vibrations, from starts that learned potentials proposed, and r²SCAN+rVV10, optB88-vdW and RPBE are single points on those structures. optB88-vdW is close kin to rev-vdW-DF2, so their agreement shows little, and RPBE has no dispersion, so it binds large fragments too weakly. A star marks what is adsorbed. Each fragment is alone in its cell on a clean face, where a film that grows is crowded and rough. Energies are electronic, with no zero-point energy unless they say so. The slab is Mo24Si60, with its lowest 48 atoms held, in a cell of 1.24 nm² by 25 Å, with a dipole correction. Its k-mesh is 2×2 shifted for structures and 3×3 for energies, which are extrapolated from a Gaussian smearing of 0.2 eV. Each energy had a search for lower electronic states. rev-vdW-DF2's also tested for a magnet, and the other methods have spin only where it found one. Wavenumbers are with the slab held still, so by the reduced mass the stretch of a bond to one of its atoms is too low, by up to about half where that atom is much the lighter. Reactants and products are each at their lowest found, and apart, from runs that aren't among those timed here. For a metal complex that any cycle doses, a whole silane, H2, O2, O3 and N2O, that is only among the forms in which it lands from the gas. Atoms count as bonded within 1.22 times the sum of their covalent radii plus 0.1 Å, and hollows of different stacking aren't told apart.", "search": "The learned potential PET-MAD began 36 scans and 80 guesses with the bonds half made, and refined the lowest. Another learned potential climbed from 32 copies of the lowest tops. DFT tried 5 of the lowest paths, and a lower one may exist. Moves between sites and conformers are taken to be faster than the step. One calculator jumped between all these structures, which is the likely cause of any warning on its trajectory's energy.", "known_errors": ["Against 15 barriers of small molecules on Ru, Rh, Ir and NiAl, derived from measurements (three are those of functionals that match molecular beams, one of them RPBE), the mean absolute error was 0.41 eV (46% of the mean size) in rev-vdW-DF2, 0.50 (55%) in r²SCAN+rVV10, 0.35 (39%) in optB88-vdW and 0.16 (18%) in RPBE. On average rev-vdW-DF2 put the 7 from the gas 0.56 eV (77%) too low, the 5 splittings on the surface 0.29 eV (31%) too low and the 3 recombinations 0.28 eV (22%) too high. In rev-vdW-DF2, 29 differences between them of over 0.2 eV (0.87 on average) were 58% off, and 86% had the right sign. So rev-vdW-DF2 missed our pass mark (0.2 eV and 25%, with differences under 50% off and 85% right in sign). RPBE met it. Trends between faces are barely tested. No measured case had a halogen, a precursor or a large ligand, or was on Mo or a silicide.", "In all 26 whole reactions that were checked against tabulated enthalpies (of metal halides, carbonyls and RuO₄), all four methods put the way from the gaseous precursor to the film too far uphill, by a mean 1.6 to 1.9 eV a molecule (47% to 57% of the mean size). Their spread doesn't show this error, and how it's shared among the steps is unknown.", "A random 162 steps were searched again on PET-MAD alone, about three times as hard and from another seed. In rev-vdW-DF2 its top was over 0.1 eV lower (about 14% of a typical barrier) in 24, and that much higher in 11. Only 10 of the lower ones were converged saddles that lead to the products, and those were at most 0.5 eV lower.", "As a test of the program alone, VASP made r²SCAN+rVV10 single points on the same structures for 1099 steps of smaller fragments without spin. Its barriers differed from our DFT code's by a mean 0.004 eV (0.6% of their mean size), and by at most 0.03."], "outcome": "The top is a saddle that was converged on DFT's forces, with a negative curvature along its mode. DFT relaxations from its two sides gave the structures before and after it. Those could stop at 0.05 eV/Å, so either may be a shelf and no true minimum.", "top_above_the_reactants_eV": {"r²SCAN+rVV10": 0.68, "optB88-vdW": 0.77, "RPBE": 0.9}, "reaction_energy_eV": {"rev-vdW-DF2": -0.93, "r²SCAN+rVV10": -0.85, "optB88-vdW": -0.81, "RPBE": -1.07, "range": "0.26 eV, 28% of their mean size (0.12 eV without RPBE)", "signs": "agree"}, "rates": {"about": "By transition-state theory, at kT/h over the highest in free energy of the top and the two sides, with no tunnelling, diffusion or count of equivalent paths. Where two fragments meet, a constant is per site, and is to be multiplied by both coverages. The adsorbate's atoms vibrate harmonically on a rigid slab, with imaginary modes and those under 50 cm⁻¹ raised to that, which understates the entropy of what is loosely bound.", "°C": [200, 300, 400], "forward": {"rev-vdW-DF2_zero_point_change_to_the_top_eV": 0.01, "rev-vdW-DF2_prefactor_over_the_top_at_300_°C_per_s": "1.5e+11", "log10_rate_constant_per_s": {"rev-vdW-DF2": [3.9, 5.1, 6.0], "r²SCAN+rVV10": [3.9, 5.1, 6.0], "optB88-vdW": [3.0, 4.4, 5.3], "RPBE": [1.6, 3.2, 4.4], "range": [2.3, 1.9, 1.6], "range_without_RPBE": [0.9, 0.7, 0.7]}}, "backward": {"rev-vdW-DF2_zero_point_change_to_the_top_eV": -0.03, "rev-vdW-DF2_prefactor_over_the_top_at_300_°C_per_s": "6.8e+10", "log10_rate_constant_per_s": {"rev-vdW-DF2": [-6.0, -3.1, -1.1], "r²SCAN+rVV10": [-5.2, -2.4, -0.5], "optB88-vdW": [-5.6, -2.8, -0.7], "RPBE": [-9.8, -6.2, -3.7], "range": [4.6, 3.8, 3.2], "range_without_RPBE": [0.8, 0.7, 0.6]}}}, "in_rev-vdW-DF2": {"apart": {"MoCl4*": "Mo to 1 Mo and 2 Si; Cl to 1 Si (×3)", "SiH3*": "Si to 1 Si", "MoCl3*": "Mo to 2 Mo and 5 Si; Cl to 1 Si (×3)", "SiH3Cl*": "no bond to the slab"}, "along_the_path": {"before": {"eV_against_the_top_on_the_structures_mesh": -0.04, "parting_Mo1–Cl4_Å": 2.68, "forming_Cl4–Si6_Å": 3.61, "bonded": "Mo to 1 Mo and 2 Si; Cl to 1 Si; Si to 1 Mo and 2 Si; H to 1 Si"}, "top": {"eV_against_the_top_on_the_structures_mesh": 0.0, "parting_Mo1–Cl4_Å": 3.14, "forming_Cl4–Si6_Å": 3.51, "bonded": "Mo to 1 Mo and 2 Si; Cl to 1 Si; Si to 1 Mo and 2 Si; H to 1 Si"}, "after": {"eV_against_the_top_on_the_structures_mesh": -1.44, "parting_Mo1–Cl4_Å": 5.09, "forming_Cl4–Si6_Å": 2.37, "bonded": "Mo to 1 Mo and 4 Si; Cl to 1 Si (×2); Si to 1 Mo and 1 Si; H to 1 Si"}}, "at_the_top": {"bonds_to_the_slab_Å": {"Mo1–Si(s)": [2.45, 2.55], "Mo1–Mo(s)": [3.37], "Cl4–Si(s)": [2.15], "Si6–Si(s)": [2.43, 2.91], "Si6–Mo(s)": [2.54], "H8–Si(s)": [1.65]}, "own_bonds_Å": {"Mo1–Cl2": 2.34, "Mo1–Cl3": 2.36, "Mo1–Cl5": 2.29, "Si6–H7": 1.48, "Si6–H8": 1.76, "Si6–H9": 1.5}, "bader_charge_e": -1.36, "bader_charges_e": {"Mo1": 1.16, "Cl2": -0.5, "Cl3": -0.56, "Cl4": -0.7, "Cl5": -0.48, "Si6": 1.61, "H7": -0.59, "H8": -0.68, "H9": -0.64}, "work_function_eV": {"clean": 4.58, "with_it": 5.26}, "d_band_centre_of_the_bonded_atoms_when_clean_eV": -0.28, "moment_of_the_cell_μB": 1.31, "largest_move_of_a_slab_atom_Å": 0.23, "wavenumbers_cm-1": "71i 33 62 63 79 94 109 117 136 144 153 187 210 283 299 305 322 366 401 515 577 718 893 1042 1490 2098 2197", "structure_Å": "Mo1 0.00 0.00 1.82; Cl2 0.87 -2.09 2.41; Cl3 -2.15 -0.84 2.34; Cl4 -1.17 2.89 2.21; Cl5 1.51 1.18 3.08; Si6 -4.35 1.73 1.30; H7 -3.53 1.68 2.53; H8 -4.93 0.09 1.58; H9 -5.70 2.31 1.63; Mo(s) -0.17 -1.60 -1.15; Si(s) -1.05 0.72 -0.39; Si(s) 1.70 -0.10 0.05; Si(s) -1.50 3.14 0.09; Mo(s) -3.41 1.65 -1.07; Si(s) -4.16 4.02 -0.48; Si(s) -4.71 -0.29 -0.01"}}, "notes": ["SiH3Cl* is taken as it lands from the gas, with no full bond from its Si to the slab. A form with one may be much lower, and may be the one in which it lands on another face.", "Past the top further bonds part, to give MoCl3* + SiH2Cl* + H*, so the path doesn't end at the equation's products, and any backward rate follows only from detailed balance."], "run_times": ["a search for a fragment's poses with the learned potential PET-MAD (89 atoms): 1,670 s on 16 vCPUs (AMD EPYC).", "a search for a step's saddles with the learned potential PET-MAD (93 atoms): 6,096 s on 16 vCPUs (AMD EPYC).", "rev-vdW-DF2 search for a saddle and its ends in our DFT code, with the learned potential PET-MAD choosing the steps, 2 runs (93 atoms): 869 to 5,858 s each on 16 vCPUs (AMD EPYC).", "rev-vdW-DF2 relaxation of a slab in our DFT code (84 atoms): 23 s on 16 vCPUs (AMD EPYC).", "rev-vdW-DF2 single point on a slab in our DFT code, with a search for lower electronic states, 3 runs (84 to 93 atoms): 16 to 352 s each on 16 vCPUs (AMD EPYC).", "r²SCAN+rVV10 single point on a slab in our DFT code, with a search for lower electronic states, 2 runs (84 to 93 atoms): 92 to 488 s each on 16 vCPUs (AMD EPYC).", "optB88-vdW single point on a slab in our DFT code, with a search for lower electronic states, 2 runs (84 to 93 atoms): 29 to 242 s each on 16 vCPUs (AMD EPYC).", "RPBE single point on a slab in our DFT code, with a search for lower electronic states, 2 runs (84 to 93 atoms): 41 to 209 s each on 16 vCPUs (AMD EPYC).", "searches for saddles and their ends with a learned potential, and not DFT (93 atoms): 22 s on one shared H100.", "rev-vdW-DF2 force constants of an adsorbate by finite differences in our DFT code, 2 runs (93 atoms): 496 to 875 s each on 16 vCPUs (AMD EPYC)."]}